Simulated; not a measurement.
{"formula": "Ta3B4", "space_group": "Immm", "property": "lattice thermal conductivity", "of": {"temperature_K": 600}, "method": {"name": "the phonons' Boltzmann equation with three-phonon, four-phonon and isotope scattering but none by electrons, and wave-like tunnelling between branches, on forces from r²SCAN", "program": "The DFT code, phono3py 4.13 and FourPhonon 1.3, with our own scripts for the force constants", "known_error": "In our test on six metals, against the lattice's part in published calculations that have the electrons' scattering, three came within 15% and three were about 2 to 4 times too high, and four carbides and nitrides that we checked for their high values were 4 to 9 times too high."}, "notes": ["The conductivity is a mean over directions, for the perfect lattice as it is at 0 K, whether or not that survives to this temperature.", "The force constants were fitted to the forces in 148 randomly displaced supercells, without the long-range forces of Born charges, which need a gap.", "In r²SCAN the crystal has no gap, or one of under 0.1 eV. Heat that electrons carry, which is most of a good metal's, is left out, and so is their scattering of phonons. In our test, InAs, InSb and black phosphorus, whose calculated gaps are under 0.1 eV, came within 13% of their measured conductivities. Cu, TiC and θ-TaN came within 15% of the lattice's part in published calculations that have that scattering, but W was 4 times as high. Al was about 2 to 3.5 times as high as published even without it. TiN, HfN, TaC and NbC, which were checked for their high values, were 4 to 9 times as high as published lattice parts.", "The strongest bonds set the cubic forces' share, which says little of a loosely held atom.", "The carriers' medians are weighted by the heat that each mode carries, and that of the free path needn't be the product of the other two. These medians follow whichever modes still carry the heat, so more scattering can raise them.", "Branches are counted from the lowest at each wavevector.", "The phonons' mesh has 1,530 wavevectors, and a listed mode's share of the heat is that of all its equivalent wavevectors together. The modes nearest Γ also stand for the longer waves that the mesh misses, so their shares, and those of the lowest frequencies, depend on the mesh.", "Tunnelling between branches is in the conductivity, and is left out of the shares of the heat and of the medians. Tunnelling isn't calculated again for any figure in grains, with one isotope or without four-phonon scattering.", "The grains' walls are taken to scatter every phonon.", "The heat capacity and the diffusivity too are the vibrations' alone.", "The supercells' electrons are smeared by 0.2 eV, which weakens any anomaly that comes from the Fermi surface.", "Wavevectors q are in the reciprocal axes of the conventional cell.", "The values leave out spin–orbit coupling."], "structure": {"cell": {"a": 3.134, "b": 3.285, "c": 14.01}, "sites": [["Ta", "2a", 0, 0, 0], ["Ta", "4j", 0.5, 0, 0.1852], ["B", "4i", 0, 0, 0.4358], ["B", "4j", 0.5, 0, 0.3666]], "relaxed_in": "r²SCAN", "starting_structure": "a calculated one from the Materials Project"}, "values": {"conductivity_W_per_m_K": 20, "conductivity_by_axis_W_per_m_K": {"a": 25, "b": 20, "c": 16}, "isotopically_pure_conductivity_W_per_m_K": 20, "conductivity_in_100_nm_grains_W_per_m_K": 13, "lattice_thermal_diffusivity_mm2_per_s": 5.5, "isochoric_heat_capacity_MJ_per_m3_K": 3.63, "heat_carriers": {"median_free_path_nm": 52, "median_speed_km_per_s": 3.1, "median_lifetime_ps": 17, "percent_of_heat_capacity_that_carries_half_the_heat": 2.1}, "frequency_below_which_heat_is_carried_cm-1": {"50%": 114, "90%": 180}, "percent_of_heat_by_frequency_cm-1": {"0 to 60": 15, "60 to 80": 12, "80 to 100": 13, "100 to 120": 13, "120 to 140": 15, "140 to 160": 13, "160 to 180": 9, "180 to 200": 5, "over 200": 5}, "percent_of_heat_by_branch": {"1": 27, "2": 17, "3": 29, "4": 5, "5": 8, "6": 3, "7 to 21": 12}, "modes_that_carry_the_most_heat": [{"branch": 3, "at": "q = (1/17, 0, 0)", "equivalent_wavevectors": 2, "frequency_cm-1": 41, "speed_km_per_s": 6.4, "lifetime_ps": 81, "percent_of_heat": 2.1}, {"branch": 3, "at": "q = (0, 1/15, 0)", "equivalent_wavevectors": 2, "frequency_cm-1": 42, "speed_km_per_s": 6.0, "lifetime_ps": 74, "percent_of_heat": 1.9}, {"branch": 3, "at": "q = (0, 0, 1/3)", "equivalent_wavevectors": 2, "frequency_cm-1": 51, "speed_km_per_s": 6.3, "lifetime_ps": 42, "percent_of_heat": 1.4}, {"branch": 3, "at": "q = (1/17, 1/15, 1/3)", "equivalent_wavevectors": 8, "frequency_cm-1": 80, "speed_km_per_s": 6.0, "lifetime_ps": 16, "percent_of_heat": 1.3}, {"branch": 3, "at": "q = (0, 2/15, 0)", "equivalent_wavevectors": 2, "frequency_cm-1": 80, "speed_km_per_s": 5.3, "lifetime_ps": 88, "percent_of_heat": 1.3}, {"branch": 3, "at": "q = (0, 1/15, 1/3)", "equivalent_wavevectors": 4, "frequency_cm-1": 69, "speed_km_per_s": 6.2, "lifetime_ps": 24, "percent_of_heat": 1.2}, {"branch": 3, "at": "q = (1/17, 0, 1/3)", "equivalent_wavevectors": 4, "frequency_cm-1": 65, "speed_km_per_s": 6.2, "lifetime_ps": 20, "percent_of_heat": 1.0}, {"branch": 3, "at": "q = (1/17, 1/15, 0)", "equivalent_wavevectors": 4, "frequency_cm-1": 62, "speed_km_per_s": 6.3, "lifetime_ps": 20, "percent_of_heat": 0.9}], "heat_capacity_weighted_anharmonic_linewidth_percent_of_frequency": 1.3, "cubic_forces_at_classical_thermal_displacements_percent_of_harmonic": 15, "four_phonon_percent_of_heat_carrying_phonons_scattering": 5, "tunnelling_percent_of_conductivity": 1}, "ground_state": {"method": "r²SCAN", "program": "dft", "energy_above_hull_meV_per_atom": 0, "magnetic_order": "none"}, "notes_on_the_results": {"notes": ["The conductivity would be 6% higher without four-phonon scattering, and 5% lower in the relaxation-time approximation.", "Our own correction for the longest sound waves, which phono3py's mesh samples poorly, gives 7% of the conductivity.", "A separate calculation of its harmonic spectrum, by frozen waves, found no imaginary mode at its own wavevectors."]}, "run_times": {"this_property": ["Drawing of randomly displaced supercells: 1 s on 4 vCPUs (AMD EPYC).", "r²SCAN single point, 152 runs: from 6 s (21 atoms, 72 k-points) to 45 s (35 atoms, 4×4×4 k-mesh) on 16 vCPUs, summing to 32 min.", "phono3py and FourPhonon, phonon Boltzmann transport with three-phonon scattering and randomly sampled four-phonon processes, after a fit of force constants to given forces (7 atoms, 1,530 three-phonon q-points): 3.6 min on 16 vCPUs (AMD EPYC).", "Together these used 9.5 vCPU-hours."]}}